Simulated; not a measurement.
{"formula": "LiMnPO4", "space_group": "Cmcm", "property": "phonon spectrum", "method": {"name": "harmonic phonons by finite displacements in r²SCAN+U", "program": "The DFT code for the forces and phonopy 4.13 for the interpolation, with our own scripts for the force constants and sums", "known_error": "In our tests of r²SCAN on magnetic insulators, mostly with a U, the highest optical frequency at Γ, without any longitudinal shift, was typically 1% from the measured one and at worst 35% (17 crystals), and the entropy, which lacks the spins' part, up to 22% too low (4)."}, "notes": ["The force constants are from frozen waves at 6 distinct wavevectors, on a superlattice that is at least 10 Å across.", "The LO–TO splitting is from Born charges and ε∞ found by perturbation theory with PBEsol+U, on the crystal as relaxed in PBEsol+U, with a U of 3.9 eV on Mn, so the longitudinal modes and the highest frequency are less sure than the rest.", "The optical frequencies at Γ are without the shift of the longitudinal modes.", "The sums over the modes are given whether or not the crystal survives to each temperature, and leave out anharmonicity, thermal expansion and the spins' part.", "An instability between the calculated wavevectors could be missed, as could a weak one to a uniform strain.", "The Debye temperature is that of a Debye spectrum with the same mean frequency, and can lie far from the usual one, which rests on the sound waves.", "The dispersion's lines are in the reciprocal axes of the conventional cell, and run from Γ up to the wave that doubles the primitive cell. A point with * is interpolated, which is least sure for the lowest branches, and can make a real mode imaginary. At ζ = 0 the longitudinal modes have their shift for that direction.", "Wavevectors q are in the reciprocal axes of the conventional cell. After ≡ comes the shortest equivalent one.", "The remaining notes are on the crystal's structure and ground state.", "In our tests on oxides of divalent Mn or Ni, the gap in r²SCAN with a U was mostly too narrow, by up to 1.8 eV.", "r²SCAN+U can choose the wrong magnetic order, or give one to a crystal that really has none."], "structure": {"cell": {"a": 5.59, "b": 8.386, "c": 6.227}, "sites": [["Li", "4c", 0, 0.3354, 0.25], ["Mn", "4a", 0, 0, 0], ["P", "4c", 0, 0.6459, 0.25], ["O", "8f", 0, 0.2521, 0.5473], ["O", "8g", 0.2214, 0.5316, 0.25]], "relaxed_in": "r²SCAN+U (U = 1.7 eV on Mn)", "starting_structure": "a calculated one from the Materials Cloud three-dimensional crystals database, as copied in the data set Massive Atomic Diversity"}, "values": {"has_imaginary_modes": false, "highest_frequency_cm-1": 1154, "optical_frequencies_at_gamma_cm-1": [127, 134, 154, 157, 180, 180, 207, 222, 226, 234, 237, 250, 254, 265, 268, 312, 337, 378, 393, 421, 427, 428, 428, 437, 487, 528, 549, 575, 579, 606, 616, 910, 922, 928, 933, 1028, 1045, 1066, 1118], "highest_longitudinal_frequency_at_gamma_cm-1": 1154, "frequencies_at_zone_boundary_cm-1": {"q = (1, 0, 0) ≡ (0, 1, 0)": [83, 100, 123, 133, 147, 148, 170, 172, 175, 190, 220, 227, 231, 239, 241, 250, 260, 262, 279, 305, 388, 392, 423, 436, 456, 463, 472, 480, 526, 562, 581, 584, 615, 622, 919, 936, 938, 941, 1065, 1079, 1101, 1125], "q = (1, 0, 1/2) ≡ (0, 1, 1/2)": [95, 95, 129, 129, 170, 170, 174, 174, 198, 198, 220, 220, 237, 237, 254, 254, 259, 259, 284, 284, 396, 396, 428, 428, 450, 450, 475, 475, 546, 546, 580, 580, 617, 617, 928, 928, 940, 940, 1080, 1080, 1101, 1101], "q = (0, 0, 1/2)": [95, 95, 103, 103, 153, 153, 157, 157, 215, 215, 234, 234, 241, 241, 251, 251, 277, 277, 323, 323, 396, 396, 413, 413, 422, 422, 466, 466, 540, 540, 601, 601, 615, 615, 918, 918, 928, 928, 1032, 1032, 1144, 1144], "q = (1/2, 1/2, 0)": [110, 116, 118, 120, 132, 160, 163, 174, 191, 210, 224, 236, 236, 241, 247, 261, 270, 295, 307, 319, 391, 409, 411, 424, 425, 447, 462, 477, 549, 550, 571, 579, 617, 617, 921, 924, 938, 984, 1041, 1086, 1091, 1106], "q = (1/2, 1/2, 1/2)": [125, 125, 146, 146, 159, 159, 186, 186, 203, 203, 221, 221, 241, 241, 259, 259, 271, 271, 305, 305, 395, 395, 411, 411, 444, 444, 470, 470, 544, 544, 589, 589, 608, 608, 923, 923, 965, 965, 1041, 1041, 1114, 1114]}, "dispersion_cm-1": {"(ζ, 0, 0)": {"ζ = 0": [0, 0, 0, 127, 134, 154, 180, 180, 187, 207, 222, 226, 237, 250, 254, 265, 268, 312, 337, 354, 378, 393, 421, 427, 428, 428, 437, 487, 537, 549, 575, 579, 606, 616, 910, 922, 933, 1028, 1045, 1063, 1066, 1118], "ζ = 1/2*": [88, 101, 125, 126, 145, 156, 172, 181, 187, 196, 210, 245, 253, 257, 260, 262, 286, 287, 288, 302, 385, 408, 410, 420, 430, 448, 463, 475, 545, 548, 578, 578, 611, 621, 921, 927, 939, 1001, 1043, 1082, 1088, 1095], "ζ = 1": [83, 100, 123, 133, 147, 148, 170, 172, 175, 190, 220, 227, 231, 239, 241, 250, 260, 262, 279, 305, 388, 392, 423, 436, 456, 463, 472, 480, 526, 562, 581, 584, 615, 622, 919, 936, 938, 941, 1065, 1079, 1101, 1125]}, "(0, ζ, 0)": {"ζ = 0": [0, 0, 0, 127, 134, 154, 157, 180, 180, 207, 222, 226, 234, 243, 250, 254, 265, 312, 312, 337, 378, 421, 427, 428, 428, 428, 437, 514, 528, 549, 575, 606, 607, 616, 910, 928, 933, 935, 1028, 1066, 1118, 1141], "ζ = 1/2*": [54, 71, 119, 133, 133, 159, 160, 180, 185, 189, 202, 224, 230, 235, 247, 255, 274, 280, 290, 327, 395, 400, 421, 427, 431, 453, 464, 499, 526, 557, 573, 589, 617, 622, 911, 936, 936, 938, 1043, 1072, 1109, 1136], "ζ = 1": [83, 100, 123, 133, 147, 148, 170, 172, 175, 190, 220, 227, 231, 239, 241, 250, 260, 262, 279, 305, 388, 392, 423, 436, 456, 463, 472, 480, 526, 562, 581, 584, 615, 622, 919, 936, 938, 941, 1065, 1079, 1101, 1125]}, "(0, 0, ζ)": {"ζ = 0": [0, 0, 0, 127, 134, 157, 160, 180, 200, 207, 222, 226, 234, 237, 250, 254, 265, 268, 329, 337, 378, 393, 427, 428, 428, 437, 481, 487, 528, 549, 579, 606, 607, 616, 910, 922, 928, 933, 1028, 1045, 1118, 1154], "ζ = 1/4*": [49, 52, 89, 126, 144, 156, 157, 176, 193, 214, 231, 231, 237, 237, 246, 262, 262, 273, 326, 334, 384, 394, 419, 425, 425, 433, 468, 480, 532, 547, 587, 605, 612, 616, 912, 924, 925, 932, 1028, 1039, 1128, 1152], "ζ = 1/2": [95, 95, 103, 103, 153, 153, 157, 157, 215, 215, 234, 234, 241, 241, 251, 251, 277, 277, 323, 323, 396, 396, 413, 413, 422, 422, 466, 466, 540, 540, 601, 601, 615, 615, 918, 918, 928, 928, 1032, 1032, 1144, 1144]}}, "density_of_states": {"bin_width_cm-1": 100, "percent_of_modes": [2, 20, 22, 7, 16, 9, 5, 0, 0, 9, 5, 4]}, "mean_frequency_cm-1": 455, "mean_frequency_by_element_cm-1": {"Li": 355, "Mn": 187, "P": 640, "O": 501}, "debye_temperature_of_the_mean_frequency_K": 873, "widest_gap_cm-1": 284, "branch_groups": [{"branches": 20, "range_cm-1": [0, 354], "kinetic_energy_percent": {"O": 49, "Mn": 29, "Li": 12, "P": 10}}, {"branches": 8, "range_cm-1": [377, 514], "kinetic_energy_percent": {"O": 55, "Li": 42}}, {"branches": 2, "range_cm-1": [526, 562], "kinetic_energy_percent": {"O": 72, "P": 24}}, {"branches": 4, "range_cm-1": [571, 626], "kinetic_energy_percent": {"O": 75, "P": 20}}, {"branches": 8, "range_cm-1": [910, 1154], "kinetic_energy_percent": {"O": 67, "P": 32}}], "zero_point_energy_meV_per_atom": 84.7, "vibrational_free_energy_meV_per_atom": {"50 K": 85, "100 K": 84, "200 K": 76, "298 K": 63, "600 K": -12, "1000 K": -163}, "vibrational_entropy_J_per_K_mol_atoms": {"50 K": 0.7, "100 K": 3.5, "200 K": 10.3, "298 K": 16.4, "600 K": 30.2, "1000 K": 41.9}, "isochoric_heat_capacity_J_per_K_mol_atoms": {"50 K": 1.9, "100 K": 6.6, "200 K": 13.3, "298 K": 17.1, "600 K": 22.0, "1000 K": 23.7}, "isochoric_specific_heat_at_298_K_J_per_g_K": 0.761, "mean_on_site_force_constant_N_per_m": {"Li": 57, "Mn": 138, "P": 1003, "O": 325}, "rms_displacement_along_one_axis_at_298_K_Å": {"Li": 0.125, "Mn": 0.082, "P": 0.067, "O": 0.087}, "rms_displacement_along_one_axis_at_0_K_Å": {"Li": 0.089, "Mn": 0.044, "P": 0.04, "O": 0.057}, "rms_displacement_by_axis_at_298_K_Å": {"Li": {"a": 0.156, "b": 0.106, "c": 0.107}, "Mn": {"a": 0.089, "b": 0.078, "c": 0.077}, "P": {"a": 0.065, "b": 0.065, "c": 0.071}, "O": {"a": 0.089, "b": 0.085, "c": 0.086}}}, "ground_state": {"method": "r²SCAN+U", "program": "dft", "energy_above_hull_meV_per_atom": 17, "magnetic_order": "antiferromagnetic"}, "notes_on_the_results": {"notes": ["The zone's boundary is listed only where a wave doubles the cell. The softest mode there has 59% of its kinetic energy on Mn, 24% on O and 11% on Li, and moves the atoms mostly along a. Li moves furthest.", "The forces are those of its calculated antiferromagnetic order at 0 K.", "The remaining notes are on the crystal's structure and ground state.", "The crystal lies 17 meV per atom above another structure of this formula, a measured one (COD 9011037) in space group Pnma."]}, "run_times": {"this_property": ["r²SCAN+U single point, 17 runs (14 atoms, 64 k-points, spin-polarised): 19 to 28 s each on 4 vCPUs (AMD EPYC), summing to 6.8 min.", "r²SCAN+U single point, 47 runs (28 atoms, 32 k-points, spin-polarised): 8 to 30 s each on 16 vCPUs, summing to 12 min.", "PBEsol+U single point (14 atoms, 60 k-points, spin-polarised): 10 s on 4 vCPUs (AMD EPYC).", "PBEsol+U single point (14 atoms, 288 k-points, spin-polarised): 9 s on 16 vCPUs (AMD EPYC).", "PBEsol+U relaxation (14 atoms, 60 k-points, spin-polarised, 5 steps): 8 s on 16 vCPUs (AMD EPYC).", "PBEsol+U single point with band energies, 2 runs (14 atoms, 288 k-points, spin-polarised): 7 s (bands at 10 k-points) and 15 s (bands at 129 k-points) on 16 vCPUs (AMD EPYC).", "PBEsol+U DFPT permittivity and Born charges with their ground state (14 atoms, 60 k-points, further k-points of its own for the field's response, spin-polarised): 19 s on 16 vCPUs (AMD EPYC).", "phonopy, phonon spectrum and thermal properties from given force constants (14 atoms): 4 s on 4 vCPUs (AMD EPYC).", "phonopy, phonon density of states from given force constants (14 atoms): 3 s on 4 vCPUs (AMD EPYC).", "phonopy, phonon dispersion from given force constants (14 atoms): 2 s on 4 vCPUs (AMD EPYC).", "Together these used 3.9 vCPU-hours."]}}